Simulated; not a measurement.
{"formula": "Cd2ZnTe2Se", "space_group": "Cmc2_1", "property": "point defect", "of": {"defect": "Se vacancy"}, "method": {"name": "HSE06 supercell at one k-point, with the atoms held where r²SCAN+rVV10 left them after a search in PBEsol, and corrected for its size", "program": "VASP 6.6.1, with our DFT code for the band gap and the permittivities, and pydefect 0.10.1 for the correction", "known_error": "Seven anion vacancies' levels were 0.5 eV from measured ones on average."}, "notes": ["Charges from +2 to −4 were calculated, in a supercell of 48 atoms whose images lie 10.4 Å apart. There, at one mean-value k-point, away from Γ, VASP relaxed 21 defect structures with PBEsol, and then, with r²SCAN+rVV10, the best at each charge that the defect held. A relaxation stops, often at its first step in the second functional, once it is predicted to gain under 4 meV more in the first or 8 meV in the second, and that gain is counted. One that runs out of steps may have up to 50 meV left. The size correction (after Kumagai and Oba) uses a static permittivity of 10.0 to 10.5 by axis.", "The remaining notes are on the crystal's structure and ground state.", "The gap in r²SCAN+rVV10 is typically 20 to 30% too narrow, by our tests.", "With spin–orbit coupling a gap in r²SCAN+rVV10 is usually too narrow, so it needn't be nearer the real one than the gap without."], "structure": {"cell": {"a": 13.283, "b": 7.594, "c": 7.158}, "sites": [["Cd", "8b", 0.1564, 0.1779, 0], ["Zn", "4a", 0, 0.3558, 0.4768], ["Te", "8b", 0.1562, 0.1794, 0.6063], ["Se", "4a", 0, 0.3562, 0.1321]], "relaxed_in": "r²SCAN+rVV10", "starting_structure": "a calculated one from the Alexandria database"}, "values": {"host_band_gap_eV": 1.75, "stable_charges": [2, 0], "transition_levels": [{"charges": "+2/0", "above_valence_band_eV": 0.73, "below_conduction_band_eV": 1.02}]}, "ground_state": {"method": "r²SCAN+rVV10", "program": "our DFT code", "energy_above_hull_meV_per_atom": 30, "magnetic_order": "none"}, "notes_on_the_results": {"notes": ["VASP then ran HSE06 on five of the defect's structures and on the perfect cell, with the atoms held. Those are the states that were stable in r²SCAN or might become so, and the hybrid hasn't tested any other charge. The valence-band top is the perfect cell's highest level, moved by r²SCAN's step from its k-point to the true top, and the gap of 1.7 eV is HSE06's by our DFT code. These values leave out spin–orbit coupling, which narrows the ground state's gap by 0.20 eV.", "As the Fermi level rises through the gap, the defect's charge goes from +2 to 0. (+2/0) lies 0.73 eV above the valence-band top and 1.02 eV below the conduction-band bottom. It takes more than one electron at once (negative U), and there the charge +1 lies 0.44 eV higher. No negative state was found to be stable in the gap (though the crossing (0/−1) lies only 0.35 eV inside the conduction band).", "Counting from the valence-band top, the study from r²SCAN+rVV10's energies, in the same gap, has (+2/0) at 0.52 eV.", "At a charge of +2, its 2 nearest Zn (at first 2.46 Å away) move about 0.7 Å outwards, and its 2 nearest Cd (at first 2.65 Å away) move about 0.65 Å outwards. At a charge of 0, its 2 nearest Zn (at first 2.46 Å away) move by up to 0.8 Å outwards and 0.4 Å inwards, and its 2 nearest Cd (at first 2.65 Å away) move about 0.65 Å inwards."]}, "run_times": {"this_property": ["Our DFT code, r²SCAN single point, 2 runs (12 atoms): 11 s (36 k-points) and 20 s (120 k-points) on 4 vCPUs (AMD EPYC 9R45).", "Our DFT code, r²SCAN single point with band energies, 3 runs (12 atoms): from 31 s (64 k-points, bands at 4 k-points) to 43 s (36 k-points, bands at 51 k-points) on 4 vCPUs (Intel Xeon), summing to 1.9 min.", "Our DFT code, HSE06 single point (12 atoms, 48 k-points): 3.2 min on 16 vCPUs (AMD EPYC).", "Our DFT code, r²SCAN DFPT Γ-point phonons, permittivity and Born charges with their ground state (12 atoms, 72 k-points, 6×6×6 k-mesh for the density and further k-points of its own for the field's response): 3.8 min on 16 vCPUs (Intel Xeon).", "pydefect, finite-size charge corrections, 27 runs: 1 to 4 s each on 4 vCPUs, summing to 69 s.", "Its runs, timed or not, include those on the perfect crystal, and the semilocal search for the defect's structures."]}}